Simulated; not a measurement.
{"formula": "Ca2InMoO6", "space_group": "P2_1/c", "property": "relaxed structure and formation energy", "method": {"name": "r²SCAN+U (U = 2.7 eV on Mo)", "program": "dft", "known_error": "On oxides and halides with a U in our tests, it missed measured formation enthalpies by 0.03 eV per atom and volumes by 1% on average. Its competing phases and elements may have used any of our builds. Put on one zero, their energies agreed within 0.13 meV per atom in nine of ten, but about one magnetic run in fifty ended in another state."}, "notes": ["A learned potential took the relaxation's first steps, and DFT finished it. No distortion of lower symmetry was looked for, except any that an order of spins or orbitals brings, so the crystal may be unstable against one.", "The hull is built from a list of measured and predicted phases of these elements, in the same method. Most of those were relaxed by a learned potential and then loosely by DFT, which in a few left the potential's cell as it was.", "The energies of the metals with a U, and of O₂, F₂ and Cl₂, each have a shift that is fitted to measured formation enthalpies.", "A label such as O1 counts that element's sites, in the structure's order.", "The formation energy is relative to fcc Ca, tetragonal In, Mo's fitted energy and O₂'s fitted energy.", "Our list of phases has no other structure of this formula, so none was compared.", "Its gap is called direct or indirect in the zone of the magnetic cell, which is twice as large as the crystal's primitive cell and folds its bands.", "The gap in r²SCAN+U may be too narrow, but a U on Mo or W can also open a gap in a crystal that is really a metal.", "r²SCAN+U can choose the wrong magnetic order, or give one to a crystal that really has none.", "A U can give moments to a compound with one d electron that really has none, as it does the metal SrVO₃, and VO₂, whose ions really pair."], "caution": "Some of these results are doubtful; see the notes after them.", "values": {"formation_energy_eV_per_atom": -2.59, "energy_above_hull_meV_per_atom": 20, "band_gap_eV": 1.48, "gap_is_direct": false, "least_direct_gap_eV": 1.51, "density_g_per_cm3": 5.2, "volume_Å3_per_atom": 12.37, "magnetic_order": "antiferromagnetic", "kind_of_order_is_decided_in_this_method": true, "net_moment_μB_per_formula_unit": 0.0, "dimensions_of_bonding": 3, "is_polar": false, "nearest_neighbours_Å": {"Mo–O": 1.91, "In–O": 2.14, "Ca–O": 2.3}, "neighbours": {"Ca": "8 O at 2.30 to 2.82 Å [1 more O at 3.30 Å]", "In": "6 O (2 at 2.14, 2 at 2.15 and 2 at 2.20 Å) [InO₆ octahedron, angles 86 to 94°]", "Mo": "6 O (2 at 1.91 and 4 at 2.01 Å) [MoO₆ octahedron]", "O1": "1 Mo at 2.01 Å, 1 In at 2.14 Å and 2 Ca at 2.30 and 2.36 Å", "O2": "1 Mo at 1.91 Å, 1 In at 2.20 Å and 3 Ca (1 at 2.37, 1 at 2.65 and 1 at 2.77 Å)", "O3": "1 Mo at 2.01 Å, 1 In at 2.15 Å and 3 Ca (1 at 2.34, 1 at 2.59 and 1 at 2.82 Å)"}, "shortest_distances_of_other_pairs_Å": {"Ca–In": 3.21, "Ca–Mo": 3.21, "Ca–Ca": 3.87, "In–Mo": 3.95}, "lowest_mixture_of_other_formulas": [{"formula": "CaIn2O4", "space_group": "Pnma", "share_of_atoms": 0.35, "formation_energy_eV_per_atom": -2.349, "structure_is_by_analogy": true}, {"formula": "Ca3MoO6", "space_group": "R-3", "share_of_atoms": 0.25, "formation_energy_eV_per_atom": -2.917, "structure_is_from": "Alexandria"}, {"formula": "CaMoO3", "space_group": "P2_1/c", "share_of_atoms": 0.25, "formation_energy_eV_per_atom": -2.637, "structure_is_from": "the Materials Project"}, {"formula": "CaMoO4", "space_group": "I4_1/a", "share_of_atoms": 0.15, "formation_energy_eV_per_atom": -2.662, "structure_is_from": "the Materials Project"}], "energy_above_that_mixture_meV_per_atom": 20}, "structure": {"cell": {"a": 5.47, "b": 5.721, "c": 9.57, "beta": 124.32}, "sites": [["Ca", "4e", 0.2618, 0.057, 0.7499], ["In", "2a", 0, 0, 0], ["Mo", "2d", 0.5, 0, 0.5], ["O", "4e", 0.153, 0.0456, 0.2594], ["O", "4e", 0.2643, 0.6828, 0.0483], ["O", "4e", 0.3746, 0.2083, 0.0614]], "relaxed_in": "r²SCAN+U (U = 2.7 eV on Mo)", "before_relaxation": {"source": "a calculated one from the Alexandria database", "space_group": "P2_1/c", "cell": {"a": 5.543, "b": 5.795, "c": 9.709, "beta": 124.42}, "sites": [["Ca", "4e", 0.2609, 0.0559, 0.7491], ["In", "2a", 0, 0, 0], ["Mo", "2d", 0.5, 0, 0.5], ["O", "4e", 0.1504, 0.0488, 0.2594], ["O", "4e", 0.2648, 0.6836, 0.05], ["O", "4e", 0.3771, 0.2083, 0.0636]]}}, "notes_on_the_results": {"notes": ["Through its 8 O, Ca shares faces with 1 In and 1 Mo, edges with 4 Ca, 2 In and 2 Mo, and corners with 6 Ca, 1 In and 1 Mo. Through its 6 O, In shares faces with 2 Ca, edges with 4 Ca, and corners with 2 Ca and 6 Mo. Through its 6 O, Mo shares faces with 2 Ca, edges with 4 Ca, and corners with 2 Ca and 6 In.", "Occupations of the d shells' natural orbitals, out of 1 for each spin, with U = 2.7 eV on Mo: Mo, majority 0.97, 0.41, 0.38, 0.34, 0.33 and minority 0.38, 0.37, 0.30, 0.29, 0.22.", "The electrons with a U may settle in several states, and this is the lowest that a search found in this cell."]}, "run_times": {"relaxation_and_ground_state": ["The learned potential PET-MAD, first guess at the structure, which DFT may not use (20 atoms): 13 s on 4 vCPUs (AMD EPYC).", "r²SCAN+U single point, 7 runs (20 atoms): from 8 s (36 k-points, light settings) to 33 s (36 k-points, spin-polarised) on 4 vCPUs (AMD EPYC), summing to 2.3 min.", "r²SCAN+U single point, 12 runs (spin-polarised): from 10 s (20 atoms, 36 k-points, light settings) to 39 s (40 atoms, 80 k-points) on 16 vCPUs (AMD EPYC), summing to 4.0 min.", "r²SCAN+U search for the lowest filling of the orbitals, 2 runs (spin-polarised, light settings): 31 s (40 atoms, 9 k-points) and 5.3 min (20 atoms, 12 k-points) on 4 vCPUs (AMD EPYC).", "r²SCAN+U relaxation (20 atoms, 72 k-points, spin-polarised, 12 steps): 37 s on 16 vCPUs (AMD EPYC).", "r²SCAN+U single point with band energies, 3 runs (40 atoms, 80 k-points, spin-polarised): from 43 s (bands at 20 k-points) to 75 s (bands at 61 k-points) on 16 vCPUs (AMD EPYC), summing to 2.9 min.", "Together these used 2.6 vCPU-hours."]}}